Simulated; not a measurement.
{"formula": "C14H13BrF4N2O", "space_group": "P-1", "property": "orbital make-up of the electronic states", "method": {"name": "r²SCAN+rVV10, with Löwdin's projections of the states", "program": "our DFT code", "known_error": "In our tests on 61 crystals, our DFT code and VASP agreed within 0.05 eV on a centre and 1 point on a share nine times in ten, but another choice of orbitals often changes a share by 10 to 60% of itself, and typically moves a centre by 0.1 eV, or by 0.3 for an early metal's d and 0.7 for a metal's p."}, "notes": ["Our DFT code projects the states on free atoms' orbitals, made orthogonal by Löwdin's method, and our own script averages over energy, so counts and shares are approximate.", "A shell's centre is the mean energy of the middle 80% of its filled states, over all its element's atoms, and its marks are the means around their 10% and 90% points. Its count includes its share of the bonds, so a formally empty shell has one too.", "Energies are from the valence-band top, and states are counted down to −12 eV. A shell may have gaps between its marks, so its centre is a mean and needn't be a level. Weight in a distant band can pull a mark far out, and the centre too.", "The shares of the highest filled and the lowest empty state are means over any states that are degenerate with them. Those within 0.3 eV can differ, since a flatter band nearby can outweigh that state.", "The rest of the states lies in shells that aren't named, such as most elements' outer s, or in no orbital, as between the atoms.", "These states are calculated without spin–orbit coupling, which would split Br 4p.", "The remaining notes are on the crystal's structure and ground state.", "In a crystal of molecules, the gap in r²SCAN+rVV10 was typically 35 to 45% narrower than by G₀W₀ in our tests."], "caution": "Some of these results are doubtful; see the notes after them.", "values": {"filled_shells": {"C 2p": {"electrons_per_atom": 2.7, "centre_eV": -5.31, "lower_mark_eV": -9.8, "upper_mark_eV": -1.2}, "H 1s": {"electrons_per_atom": 0.6, "centre_eV": -5.11, "lower_mark_eV": -10.1, "upper_mark_eV": -3.0}, "O 2p": {"electrons_per_atom": 4.7, "centre_eV": -4.79, "lower_mark_eV": -9.5, "upper_mark_eV": -1.1}, "N 2p": {"electrons_per_atom": 3.5, "centre_eV": -4.12, "lower_mark_eV": -9.5, "upper_mark_eV": -0.9}, "Br 4p": {"electrons_per_atom": 4.9, "centre_eV": -2.54, "lower_mark_eV": -5.8, "upper_mark_eV": -1.1}, "F 2p": {"electrons_per_atom": 5.2, "centre_eV": -6.4, "lower_mark_eV": -9.6, "upper_mark_eV": -3.7}}, "shares_within_0.3_eV_of_the_valence_band_top_percent": {"C 2p": 56, "O 2p": 18, "Br 4p": 17, "F 2p": 6, "H 1s": 1, "the rest": 1}, "shares_within_0.3_eV_of_the_conduction_band_bottom_percent": {"N 2p": 50, "C 2p": 40, "H 1s": 4, "Br 4p": 1, "the rest": 5}, "shares_of_the_highest_filled_state_percent": {"C 2p": 57, "O 2p": 20, "Br 4p": 16, "F 2p": 6, "the rest": 2}, "shares_of_the_lowest_empty_state_percent": {"N 2p": 51, "C 2p": 38, "H 1s": 5, "Br 4p": 1, "the rest": 5}}, "structure": {"cell": {"a": 4.481, "b": 11.971, "c": 13.24, "alpha": 81.87, "beta": 82.57, "gamma": 88.81}, "sites": [["C", "2i", 0.0404, 0.3647, 0.2673], ["C", "2i", 0.0524, 0.656, 0.824], ["C", "2i", 0.0685, 0.697, 0.6378], ["C", "2i", 0.1144, 0.0794, 0.636], ["C", "2i", 0.09, 0.9669, 0.1386], ["C", "2i", 0.1077, 0.8468, 0.3111], ["C", "2i", 0.2126, 0.8707, 0.2057], ["C", "2i", 0.2396, 0.3549, 0.8343], ["C", "2i", 0.2586, 0.7408, 0.8254], ["C", "2i", 0.2776, 0.7811, 0.6404], ["C", "2i", 0.3701, 0.8021, 0.7317], ["C", "2i", 0.4211, 0.6901, 0.3238], ["C", "2i", 0.4775, 0.4087, 0.607], ["C", "2i", 0.4701, 0.2841, 0.7808], ["H", "2i", -0.0197, 1.0047, 0.3605], ["H", "2i", 0.0504, 0.3757, 0.7908], ["H", "2i", 0.1326, 0.0548, 0.8787], ["H", "2i", 0.0643, 0.0429, 0.1755], ["H", "2i", 0.079, 0.7155, 0.4847], ["H", "2i", 0.1739, 0.1144, 0.5558], ["H", "2i", 0.1552, 0.3108, 0.9098], ["H", "2i", 0.2375, 0.9851, 0.0663], ["H", "2i", 0.2979, 0.456, 0.6453], ["H", "2i", 0.3192, 0.0685, 0.6731], ["H", "2i", 0.3384, 0.4346, 0.845], ["H", "2i", 0.3343, 0.5339, 0.4211], ["H", "2i", 0.3989, 0.3804, 0.5402], ["O", "2i", 0.0322, 0.3257, 0.4471], ["N", "2i", 0.2126, 0.7566, 0.3672], ["N", "2i", 0.4224, 0.8055, 0.1624], ["Br", "2i", 0.3704, 0.774, 0.9499], ["F", "2i", 0.0596, 0.4078, 0.0891], ["F", "2i", 0.2429, 0.4463, 0.2648], ["F", "2i", 0.3865, 0.8448, 0.5521], ["F", "2i", 0.4294, 0.1154, 0.2723]], "relaxed_in": "r²SCAN+rVV10", "starting_structure": "a measured one from the Crystallography Open Database"}, "ground_state": {"method": "r²SCAN+rVV10", "program": "our DFT code", "energy_above_hull_meV_per_atom": 331, "magnetic_order": "none"}, "notes_on_the_results": {"notes": ["What a shell has below the lowest energy that is counted, as in the 2s bands of N, O and F, is left out, so its count can be short. That limit may run through a band here, so the marks and centres of H 1s may depend on it."]}, "run_times": {"this_property": ["Our DFT code, r²SCAN+rVV10 single point with density of states (70 atoms, 54 k-points, 325-point k-mesh for the density of states): 2.8 min on 16 vCPUs (AMD EPYC)."]}}